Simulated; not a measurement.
{"formula": "ZnSe", "space_group": "F-43m", "property": "the elastic constants, and the bulk, shear and Young's moduli", "method": {"name": "small strains, starting from the crystal as relaxed in vdW-DF3-opt2", "program": "VASP 6.6.1", "run_in": "vdW-DF3-opt2", "as_run": ["VASP strained the relaxed crystal, in vdW-DF3-opt2."], "in_general": "The cell is strained slightly along each independent direction, its atoms are relaxed, and the elastic constants are read from the stresses, in the ground state's own method and magnetic order. The moduli are Hill's means for a dense polycrystal at 0 K. They say how a perfect crystal gives at first, and nothing of when it yields or breaks. Our DFT code, VASP or ABINIT gives the forces and stresses, and our own scripts fit the constants to them. Outside our DFT code they also relax the atoms, and they correct VASP's stress for its cutoff."}, "notes": ["VASP strained the relaxed crystal, in vdW-DF3-opt2."], "structure": {"cell": {"a": 5.688}, "sites": [["Zn", "4a", 0, 0, 0], ["Se", "4c", 0.25, 0.25, 0.25]], "relaxed_in": "vdW-DF3-opt2", "starting_structure": "a measured one from the Crystallography Open Database"}, "values": {"bulk_modulus_in_GPa": 61, "shear_modulus_in_GPa": 27, "Young's_modulus_in_GPa": 71}, "notes_on_the_results": {"notes": ["Elastic constants in GPa (atoms relaxed under strains of about 1%): C₁₁ = 82.9, C₁₂ = 49.4, C₄₄ = 37.9.", "A polycrystal, by Hill's mean: bulk modulus 60.5 GPa, shear modulus 27.3 GPa, Young's modulus 71.3 GPa, Poisson's ratio 0.30."]}, "run_times": {"this_calculation": ["The learned potential PET-OMat, finite-difference Hessian to precondition DFT's relaxation, 2 runs (2 atoms): 10 s each on 4 vCPUs (AMD EPYC).", "VASP, vdW-DF3-opt2 relaxation in a fixed cell for the elastic constants, 2 runs (2 atoms, 7×7×7 k-mesh, 2 steps): 23 to 41 s each on 16 vCPUs (AMD EPYC).", "Together these used 18 vCPU-minutes."]}}